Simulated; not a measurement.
{"formula": "YCuIn", "space_group": "P-62m", "property": "relaxed structure and formation energy", "method": {"name": "r²SCAN", "program": "dft", "known_error": "On alloys and other crystals with few anions or none in our tests, it missed measured formation enthalpies by 0.05 eV per atom and volumes by 1.5% on average."}, "notes": ["A learned potential took the relaxation's first steps, and DFT finished it. No distortion of lower symmetry was looked for, except any that an order of spins or orbitals brings, so the crystal may be unstable against one.", "The hull is built from a list of measured and predicted phases of these elements, in the same method. Most of those were relaxed by a learned potential and then loosely by DFT, which in a few left the potential's cell as it was.", "In our tests the cohesive energies of 22 transition metals missed by 0.4 eV per atom on average, and a compound carries its elements' errors in proportion.", "The states at the Fermi level are averaged over about 0.1 eV.", "A label such as Cu1 counts that element's sites, in the structure's order.", "The formation energy is relative to hcp Y (ferromagnetic in r²SCAN, unlike the real metal; the moments lower it by about 40 meV per atom), fcc Cu and tetragonal In.", "Our list of phases has no other structure of this formula, so none was compared."], "values": {"formation_energy_eV_per_atom": -0.502, "energy_above_hull_meV_per_atom": 0, "cohesive_energy_eV_per_atom": 3.97, "band_gap_eV": 0.0, "states_at_fermi_level_per_eV_per_atom": 0.37, "unenhanced_sommerfeld_coefficient_mJ_per_K2_per_mol_of_atoms": 0.87, "density_g_per_cm3": 7.07, "volume_Å3_per_atom": 20.92, "magnetic_order": "none", "dimensions_of_bonding": 3, "is_polar": false, "nearest_neighbours_Å": {"Cu–In": 2.72, "Y–Cu": 2.98}, "neighbours": {"Y": "5 Cu (4 at 2.98 and 1 at 3.07 Å) and 6 In (2 at 3.17 and 4 at 3.31 Å)", "Cu1": "6 In at 2.72 Å and 3 Y at 3.07 Å", "Cu2": "3 In at 2.83 Å and 6 Y at 2.98 Å", "In": "4 Cu (2 at 2.72 and 2 at 2.83 Å), 6 Y (2 at 3.17 and 4 at 3.31 Å) and 2 In at 3.31 Å"}, "shortest_distances_of_other_pairs_Å": {"Y–Y": 3.88, "Cu–Cu": 3.88}, "lowest_mixture_of_other_formulas": [{"formula": "Y11Cu4In9", "space_group": "Cmmm", "share_of_atoms": 0.462, "formation_energy_eV_per_atom": -0.546, "structure_is_from": "Alexandria"}, {"formula": "YCu4In", "space_group": "F-43m", "share_of_atoms": 0.385, "formation_energy_eV_per_atom": -0.304, "structure_is_from": "the Materials Project"}, {"formula": "Y3In5", "space_group": "Pnma", "share_of_atoms": 0.154, "formation_energy_eV_per_atom": -0.621, "structure_is_from": "the Materials Project"}], "energy_above_that_mixture_meV_per_atom": -37}, "structure": {"cell": {"a": 7.488, "c": 3.877}, "sites": [["Y", "3f", 0.4096, 0, 0], ["Cu", "1a", 0, 0, 0], ["Cu", "2d", "1/3", "2/3", 0.5], ["In", "3g", 0.7449, 0, 0.5]], "relaxed_in": "r²SCAN", "before_relaxation": {"source": "a calculated one from the Materials Project", "space_group": "P-62m", "cell": {"a": 7.43, "c": 3.947}, "sites": [["Y", "3f", 0.4096, 0, 0], ["Cu", "1a", 0, 0, 0], ["Cu", "2d", "1/3", "2/3", 0.5], ["In", "3g", 0.7465, 0, 0.5]]}}, "notes_on_the_results": {"notes": ["No lower state came from starting with parallel or opposed spins."]}, "run_times": {"relaxation_and_ground_state": ["The learned potential PET-MAD, first guess at the structure, which DFT may not use (9 atoms): 13 s on 4 vCPUs (AMD EPYC).", "r²SCAN single point, 12 runs: from 11 s (9 atoms, 324 k-points, light settings) to 5.3 min (18 atoms, 180 k-points, spin-polarised, light settings) on 4 vCPUs, summing to 13 min.", "r²SCAN single point, 2 runs (18 atoms, spin-polarised, light settings): 37 s (162 k-points) and 45 s (180 k-points) on 16 vCPUs (AMD EPYC).", "r²SCAN relaxation, 2 runs (9 atoms): 72 s (225 k-points, 5 steps) and 3.9 min (637 k-points, 8 steps) on 4 vCPUs.", "r²SCAN single point with band energies (9 atoms, 270 k-points, bands at 128 k-points): 64 s on 4 vCPUs (Intel Xeon 6975P-C).", "Together these used 98 vCPU-minutes."]}}